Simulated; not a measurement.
{"formula": "NaTl2AsO4", "space_group": "P2_1/m", "property": "Bader charges", "method": {"name": "r²SCAN, with Bader's analysis of the density", "program": "our DFT code", "known_error": "In our tests on over 100 crystals, our DFT code's and VASP's mean charges of an element differed by 0.01 e in the median, and by about 0.3 e at most, in perchlorates, where our DFT code's match a calculation with all the electrons."}, "notes": ["Sites are numbered by element in the order of the structure's list, and are given only where an element's atoms differ by 0.05 e or more.", "A Bader charge is not an oxidation state: in a salt it's usually smaller, and in an alloy it also counts how the atoms share the space.", "Our own script averages the atoms' charges, and gives any maximum of the density on a bond between two like atoms of a non-metal or metalloid to those atoms.", "The values leave out spin–orbit coupling.", "The remaining notes are on the crystal's structure and ground state.", "The gap in r²SCAN is typically 20 to 30% too narrow, by our tests.", "With spin–orbit coupling a gap in r²SCAN is usually too narrow, so it needn't be nearer the real one than the gap without."], "caution": "The crystal's structure or ground state is in some doubt; see the notes after the results.", "structure": {"cell": {"a": 6.201, "b": 5.9, "c": 7.732, "beta": 100.94}, "sites": [["Na", "2e", 0.1101, 0.25, 0.4556], ["Tl", "2e", 0.1713, 0.25, 0.9472], ["Tl", "2e", 0.6257, 0.25, 0.6894], ["As", "2e", 0.6428, 0.25, 0.2428], ["O", "2e", 0.4014, 0.25, 0.3158], ["O", "2e", 0.5913, 0.25, 0.0201], ["O", "4f", 0.2087, 0.5178, 0.677]], "relaxed_in": "r²SCAN", "starting_structure": "a calculated one from the Open Quantum Materials Database"}, "values": {"mean_charges_e": {"Na": 0.89, "Tl": 0.74, "As": 2.76, "O": -1.28}, "charges_of_unlike_sites_e": {"O1": -1.29, "O2": -1.25, "O3": -1.3}, "mean_basin_volumes_Å3": {"Na": 8.6, "Tl": 28.9, "As": 7.7, "O": 16.2}}, "ground_state": {"method": "r²SCAN", "program": "our DFT code", "energy_above_hull_meV_per_atom": 19, "magnetic_order": "none"}, "notes_on_the_results": {"notes": ["The remaining notes are on the crystal's structure and ground state.", "The crystal's relaxation moved far from the starting structure."]}, "run_times": {"this_property": ["Our DFT code, r²SCAN single point with Bader charges (16 atoms, 150 k-points): 8 s on 16 vCPUs (Intel Xeon)."]}}